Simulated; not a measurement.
{"formula": "Cu4NiSi2S7", "space_group": "P1", "property": "altermagnetism and spin splitting", "method": {"name": "r²SCAN", "program": "dft", "known_error": "Its classing of a given order agreed with a second analysis for all 137 antiferromagnets in our tests, so it is as sure as the calculated order and structure."}, "notes": ["The remaining notes are on the crystal's structure and ground state.", "r²SCAN can choose the wrong magnetic order, or give one to a crystal that really has none."], "caution": "The crystal's structure or ground state is in some doubt; see the notes after the results.", "values": {"is_altermagnet": false, "largest_spin_moment_within_a_sphere_μB": 1.25}, "structure": {"cell": {"a": 5.258, "b": 6.298, "c": 8.15, "alpha": 97.33, "beta": 91.13, "gamma": 114.22}, "sites": [["Cu", "1a", 0, 0, 0], ["Cu", "1a", 0.1305, 0.2939, 0.4272], ["Cu", "1a", 0.4181, 0.8529, 0.2954], ["Cu", "1a", 0.5775, 0.157, 0.7214], ["Ni", "1a", 0.3073, 0.6055, 0.8704], ["Si", "1a", 0.7185, 0.424, 0.1436], ["Si", "1a", 0.8826, 0.7227, 0.5755], ["S", "1a", 0.086, 0.7017, 0.0808], ["S", "1a", 0.2362, 0.0015, 0.507], ["S", "1a", 0.4004, 0.3009, 0.9424], ["S", "1a", 0.559, 0.5695, 0.3618], ["S", "1a", 0.6938, 0.8562, 0.7685], ["S", "1a", 0.8022, 0.1439, 0.2094], ["S", "1a", 0.9749, 0.4463, 0.6493]], "relaxed_in": "r²SCAN", "starting_structure": "a measured one from the Crystallography Open Database"}, "ground_state": {"method": "r²SCAN", "program": "dft", "energy_above_hull_meV_per_atom": 4, "magnetic_order": "antiferromagnetic"}, "notes_on_the_results": {"notes": ["In the calculated order, spins are opposed in all of the Ni–Ni pairs at 5.26 Å and in all at 6.30 Å. The real crystal's pattern can be another.", "It isn't an altermagnet, since a translation takes one spin's atoms to the other's, which makes the two spins' bands the same at every k-point. None of the orders that were searched is one.", "The remaining notes are on the crystal's structure and ground state.", "The crystal's relaxation began in space group C2 with 14 atoms in the primitive cell, and didn't keep that symmetry.", "Calculated moments can open a gap as narrow as this crystal's in one that is really a metal, as r²SCAN's do in TaSe₂, though a real gap may also be wider."]}}